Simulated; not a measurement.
{"formula": "DyVO4", "space_group": "I4_1/amd", "property": "phonon spectrum", "method": {"name": "harmonic phonons by finite displacements in r²SCAN", "program": "Our DFT code for the forces and phonopy 4.13 for the interpolation, with our own scripts for the force constants and sums", "known_error": "In our tests of r²SCAN on insulators without moments, the highest optical frequency at Γ, without any longitudinal shift, was typically 1.3% from the measured one (91 crystals) and the entropy at 298 K 1.2% (62), with nine in ten within about 6 and 4%, but one soft polar mode was 30% too low."}, "notes": ["The force constants are from frozen waves at 4 distinct wavevectors, on a superlattice that is at least 11 Å across.", "The LO–TO splitting is from Born charges and ε∞ found by perturbation theory in our DFT code with r²SCAN.", "The optical frequencies at Γ are without the shift of the longitudinal modes.", "The sums over the modes are given whether or not the crystal survives to each temperature, and leave out anharmonicity and thermal expansion.", "The sums also lack the part of the 4f electrons that are held in the core.", "An instability between the calculated wavevectors could be missed, as could a weak one to a uniform strain.", "The Debye temperature is that of a Debye spectrum with the same mean frequency, and can lie far from the usual one, which rests on the sound waves.", "The dispersion's lines are in the reciprocal axes of the conventional cell, and run from Γ up to the wave that doubles the primitive cell. A point with * is interpolated, which is least sure for the lowest branches, and can make a real mode imaginary. At ζ = 0 the longitudinal modes have their shift for that direction.", "Wavevectors q are in the reciprocal axes of the conventional cell.", "Our tests of these vibrations against measurement had no crystal with a partly filled 4f shell in the core.", "The remaining notes are on the crystal's structure and ground state.", "Dy is calculated as trivalent, with its 4f electrons held in the core, so their moment and levels are left out. Its PAW file is pslibrary's, regenerated with an added f projector that was set by agreement with VASP.", "The gap in r²SCAN is usually too narrow, but the 4f levels that are left out, above all Pr's and Tb's, can really lie inside a wide gap, and make the real one narrower still."], "caution": "The crystal's structure or ground state is in some doubt; see the notes after the results.", "structure": {"origin_choice": 2, "cell": {"a": 7.122, "c": 6.269}, "sites": [["Dy", "4a", 0, 0.75, 0.125], ["V", "4b", 0, 0.25, 0.375], ["O", "16h", 0, 0.066, 0.2008]], "relaxed_in": "r²SCAN", "starting_structure": "a measured one from the Crystallography Open Database"}, "values": {"has_imaginary_modes": false, "highest_frequency_cm-1": 974, "optical_frequencies_at_gamma_cm-1": [92, 116, 116, 124, 159, 159, 179, 179, 180, 209, 250, 250, 258, 258, 262, 266, 312, 312, 350, 386, 393, 393, 454, 460, 491, 796, 796, 825, 836, 849, 849, 901, 918], "highest_longitudinal_frequency_at_gamma_cm-1": 970, "frequencies_at_zone_boundary_cm-1": {"q = (0, 0, 1)": [51, 51, 102, 102, 122, 122, 163, 163, 183, 183, 190, 190, 236, 236, 262, 262, 263, 263, 292, 292, 297, 297, 377, 377, 417, 417, 489, 489, 789, 789, 861, 861, 899, 899, 911, 911], "q = (1/2, 0, 1/2)": [71, 94, 112, 119, 123, 135, 139, 160, 171, 171, 194, 195, 232, 250, 256, 259, 274, 287, 297, 312, 332, 333, 346, 364, 400, 421, 462, 514, 804, 807, 810, 843, 857, 903, 907, 966], "q = (1/2, 1/2, 0)": [82, 82, 116, 116, 138, 138, 156, 156, 171, 171, 190, 190, 218, 218, 260, 260, 265, 265, 307, 307, 340, 340, 341, 341, 435, 435, 473, 473, 816, 816, 841, 841, 896, 896, 919, 919]}, "dispersion_cm-1": {"(ζ, 0, 0)": {"ζ = 0": [0, 0, 0, 92, 116, 116, 124, 159, 159, 179, 180, 209, 214, 250, 250, 258, 262, 266, 286, 312, 312, 350, 386, 393, 393, 454, 460, 491, 796, 825, 836, 849, 849, 901, 918, 940], "ζ = 1/2*": [46, 64, 102, 115, 130, 134, 136, 154, 172, 176, 181, 209, 214, 236, 253, 257, 258, 275, 281, 306, 326, 340, 345, 388, 410, 444, 463, 494, 795, 819, 837, 857, 879, 900, 909, 934], "ζ = 1": [51, 51, 102, 102, 122, 122, 163, 163, 183, 183, 190, 190, 236, 236, 262, 262, 263, 263, 292, 292, 297, 297, 377, 377, 417, 417, 489, 489, 789, 789, 861, 861, 899, 899, 911, 911]}, "(ζ, ζ, 0)": {"ζ = 0": [0, 0, 0, 92, 116, 116, 124, 159, 159, 179, 180, 209, 214, 250, 250, 258, 262, 266, 286, 312, 312, 350, 386, 393, 393, 454, 460, 491, 796, 825, 836, 849, 849, 901, 918, 940], "ζ = 1/4*": [44, 68, 87, 109, 113, 124, 131, 158, 169, 176, 185, 210, 212, 233, 252, 252, 271, 276, 286, 313, 319, 337, 374, 376, 403, 455, 458, 488, 802, 824, 835, 849, 868, 903, 910, 938], "ζ = 1/2": [82, 82, 116, 116, 138, 138, 156, 156, 171, 171, 190, 190, 218, 218, 260, 260, 265, 265, 307, 307, 340, 340, 341, 341, 435, 435, 473, 473, 816, 816, 841, 841, 896, 896, 919, 919]}, "(0, 0, ζ)": {"ζ = 0": [0, 0, 0, 92, 116, 116, 124, 159, 159, 179, 179, 180, 250, 250, 258, 258, 262, 266, 312, 312, 314, 350, 386, 393, 393, 460, 462, 491, 796, 796, 836, 849, 849, 901, 918, 970], "ζ = 1/2*": [61, 61, 88, 88, 113, 141, 141, 145, 161, 196, 196, 202, 222, 253, 253, 268, 277, 298, 298, 322, 322, 326, 348, 348, 390, 422, 465, 523, 805, 805, 818, 841, 841, 903, 909, 971], "ζ = 1": [51, 51, 102, 102, 122, 122, 163, 163, 183, 183, 190, 190, 236, 236, 262, 262, 263, 263, 292, 292, 297, 297, 377, 377, 417, 417, 489, 489, 789, 789, 861, 861, 899, 899, 911, 911]}}, "density_of_states": {"bin_width_cm-1": 50, "percent_of_modes": [1, 5, 14, 13, 6, 14, 9, 6, 5, 4, 1, 0, 0, 0, 0, 1, 10, 3, 7, 1]}, "mean_frequency_cm-1": 386, "mean_frequency_by_element_cm-1": {"Dy": 135, "V": 434, "O": 436}, "debye_temperature_of_the_mean_frequency_K": 740, "widest_gap_cm-1": 266, "branch_groups": [{"branches": 28, "range_cm-1": [0, 523], "kinetic_energy_percent": {"O": 64, "Dy": 21, "V": 15}}, {"branches": 8, "range_cm-1": [789, 974], "kinetic_energy_percent": {"O": 77, "V": 23}}], "zero_point_energy_meV_per_atom": 71.7, "vibrational_free_energy_meV_per_atom": {"50 K": 72, "100 K": 70, "200 K": 60, "298 K": 43, "600 K": -44, "1000 K": -215}, "vibrational_entropy_J_per_K_mol_atoms": {"50 K": 1.3, "100 K": 5.2, "200 K": 13.4, "298 K": 20.1, "600 K": 34.6, "1000 K": 46.6}, "isochoric_heat_capacity_J_per_K_mol_atoms": {"50 K": 3.1, "100 K": 8.5, "200 K": 15.1, "298 K": 18.5, "600 K": 22.6, "1000 K": 24.0}, "isochoric_specific_heat_at_298_K_J_per_g_K": 0.4, "mean_on_site_force_constant_N_per_m": {"Dy": 216, "V": 822, "O": 249}, "rms_displacement_along_one_axis_at_298_K_Å": {"Dy": 0.067, "V": 0.066, "O": 0.095}, "rms_displacement_along_one_axis_at_0_K_Å": {"Dy": 0.03, "V": 0.036, "O": 0.06}, "rms_displacement_by_axis_at_298_K_Å": {"Dy": {"c": 0.062, "perpendicular to c": 0.07}, "V": {"c": 0.058, "perpendicular to c": 0.069}, "O": {"c": 0.085, "perpendicular to c": 0.099}}}, "measured": ["The measured standard entropy is 24.72 J/(K·mol of atoms), at 298.15 K, by adiabatic calorimetry (Gavrichev et al., Inorganic Materials, 2014).", "A measured entropy includes any share of the spins and of the conduction electrons, and what expansion adds, which a value at a fixed volume leaves out.", "Measured: highest zone-centre phonon 889 cm⁻¹ (Raman).", "Measured: standard entropy 148.3 J/(mol K) (298.15 K, adiabatic calorimetry)."], "ground_state": {"method": "r²SCAN", "program": "our DFT code", "energy_above_hull_meV_per_atom": 0, "magnetic_order_without_4f_moments": "none"}, "notes_on_the_results": {"notes": ["The zone's boundary is listed only where a wave doubles the cell. The softest mode there has 65% of its kinetic energy on Dy, 18% on O and 17% on V, and moves the atoms mostly perpendicular to c.", "The remaining notes are on the crystal's structure and ground state.", "Learned potentials relaxed some other structures of this formula and put them higher, and DFT didn't calculate them, so one may still be lower."]}, "run_times": {"this_property": ["Our DFT code, r²SCAN single point, 9 runs (12 atoms, 128 k-points): 12 to 28 s each on 4 vCPUs (AMD EPYC), summing to 3.8 min.", "Our DFT code, r²SCAN single point, 19 runs (24 atoms, 64 k-points): 11 to 26 s each on 16 vCPUs, summing to 5.7 min.", "Our DFT code, r²SCAN DFPT permittivity and Born charges with their ground state (12 atoms, 4×4×4 k-mesh): 1.8 min on 4 vCPUs (AMD EPYC).", "phonopy, phonon spectrum and thermal properties from given force constants (12 atoms): 11 s on 4 vCPUs (Intel Xeon).", "phonopy, phonon density of states from given force constants (12 atoms): 6 s on 4 vCPUs (Intel Xeon).", "phonopy, phonon dispersion from given force constants (12 atoms): 1 s on 4 vCPUs (Intel Xeon).", "Together these used 1.9 vCPU-hours."]}}